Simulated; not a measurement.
{"formula": "Cu2GaTeSe2", "space_group": "Cc", "property": "orbital make-up of the electronic states", "method": {"name": "r²SCAN, with Löwdin's projections of the states", "program": "our DFT code", "known_error": "In our tests on 61 crystals, our DFT code and VASP agreed within 0.05 eV on a centre and 1 point on a share nine times in ten, but another choice of orbitals often changes a share by 10 to 60% of itself, and typically moves a centre by 0.1 eV, or by 0.3 for an early metal's d and 0.7 for a metal's p."}, "notes": ["Our DFT code projects the states on free atoms' orbitals, made orthogonal by Löwdin's method, and our own script averages over energy, so counts and shares are approximate.", "A shell's centre is the mean energy of the middle 80% of its filled states, over all its element's atoms, and its marks are the means around their 10% and 90% points. Its count includes its share of the bonds, so a formally empty shell has one too.", "Energies are from the Fermi level, and states are counted down to −12 eV, or −17 for Ga 4s, Ga 4p, Te 5s, Te 5p and Se 4p. A shell may have gaps between its marks, so its centre is a mean and needn't be a level. Weight in a distant band can pull a mark far out, and the centre too.", "Densities of states are of both spins, and are converged to about 5%, except beside narrow peaks and in dips. Those at the Fermi level are averaged over about 0.1 eV, so beside a steep edge they take in its tail.", "The rest of the states lies in shells that aren't named, such as most elements' outer s, or in no orbital, as between the atoms. Most metals' empty p shells aren't projected on, so their neighbours' counts and shares take in part of that weight.", "These states are calculated without spin–orbit coupling, which would split Se 4p and Te 5p."], "structure": {"cell": {"a": 7.003, "b": 12.086, "c": 6.85, "beta": 108.53}, "sites": [["Cu", "4a", 0, 0.0934, 0], ["Cu", "4a", 0.0018, 0.2586, 0.4775], ["Ga", "4a", 0.4869, 0.085, 0.49], ["Te", "4a", 0.3794, 0.4149, 0.1115], ["Se", "4a", 0.3641, 0.0853, 0.1097], ["Se", "4a", 0.3628, 0.2489, 0.6117]], "relaxed_in": "r²SCAN", "starting_structure": "a calculated one from the Open Quantum Materials Database"}, "values": {"filled_shells": {"Cu 3d": {"electrons_per_atom": 9.7, "centre_eV": -2.31, "lower_mark_eV": -3.7, "upper_mark_eV": -1.0}, "Ga 4s": {"electrons_per_atom": 1.1, "centre_eV": -7.35, "lower_mark_eV": -13.6, "upper_mark_eV": -3.4}, "Ga 4p": {"electrons_per_atom": 1.7, "centre_eV": null, "lower_mark_eV": null, "upper_mark_eV": -1.5}, "Te 5s": {"electrons_per_atom": 1.8, "centre_eV": -11.44, "lower_mark_eV": -11.7, "upper_mark_eV": -7.3}, "Te 5p": {"electrons_per_atom": 4.5, "centre_eV": -2.89, "lower_mark_eV": -5.3, "upper_mark_eV": -0.5}, "Se 4p": {"electrons_per_atom": 4.6, "centre_eV": -3.51, "lower_mark_eV": -5.8, "upper_mark_eV": -0.9}}, "states_at_the_fermi_level_per_eV_per_atom": 0.45, "mean_states_per_eV_per_atom_in_ranges_from_the_fermi_level": {"−1.5 to 0 eV": 0.78, "−0.3 to 0 eV": 0.53, "0 to 0.3 eV": 0.41, "0 to 1.5 eV": 0.11}, "shares_at_the_fermi_level_percent": {"Cu 3d": 33, "Te 5p": 31, "Se 4p": 29, "Ga 4p": 2, "Ga 4s": 1, "the rest": 4}, "states_at_the_fermi_level_per_eV_per_atom_of_its_element": {"Cu 3d": 0.45, "Ga 4s": 0.015, "Ga 4p": 0.05, "Te 5s": 0.01, "Te 5p": 0.82, "Se 4p": 0.39}}, "ground_state": {"method": "r²SCAN", "program": "our DFT code", "energy_above_hull_meV_per_atom": 26, "magnetic_order": "none"}, "notes_on_the_results": {"notes": ["Part of Ga 4p lies far down, among the s bands, which pull its lower mark down to −13.6 eV, and can pull its centre too, which comes out at −5.76 eV, so neither is given as a value.", "Within 1.5 eV of the Fermi level the density of states, per eV and atom and averaged over about 0.1 eV, is highest (1.12) at the lower end of that range. Unaveraged, it is under 0.002, as in a gap or a very light band, from about +0.68 to +1.63 eV."]}, "run_times": {"this_property": ["Our DFT code, r²SCAN single point with density of states (12 atoms, 6×6×6 k-mesh, 1,210-point k-mesh for the density of states): 2.4 min on 16 vCPUs (AMD EPYC)."]}}